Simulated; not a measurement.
{"formula": "Ba2MgC6O6N6", "space_group": "R-3", "property": "surface energy and band edges", "of": {"face": "(0 0 0 1)", "termination": "Ba, with C3O3N3 at 0.68 Å beneath it as cut"}, "method": {"name": "r²SCAN on a slab, with HSE06 for the band edges that are marked so", "program": "dft", "known_error": "In our tests on ten faces, ionisation energies were on average 0.4 eV off in HSE06 and 0.8 in r²SCAN, and up to 1.1 and 1.7 too low (MgO), and seven faces' affinities 0.3 and 0.4 eV off on average, and up to 0.9 and 1.2; the surface energy is untested."}, "notes": ["The band edges are the crystal's own, and leave out the face's states in the gap.", "The cut breaks 14.2 Ba–O (2.87 Å) bonds per nm², for the two new faces together.", "The slab is bare and stoichiometric. A learned potential (PET-OMat) chose its cut and starting positions, from which r²SCAN relaxed it, with its middle held. A reconstruction may have been missed.", "The remaining notes are on the crystal's structure and ground state.", "The gap in r²SCAN is typically 20 to 30% too narrow, by our tests."], "structure": {"cell": {"a": 6.986, "c": 16.975}, "sites": [["Ba", "6c", 0, 0, 0.216], ["Mg", "3a", 0, 0, 0], ["C", "18f", 0.0583, 0.2121, 0.5896], ["O", "18f", 0.0265, 0.7772, 0.0778], ["N", "18f", 0.0595, 0.219, 0.4101]], "relaxed_in": "r²SCAN", "starting_structure": "a measured one from the Crystallography Open Database", "slab": {"atoms": 63, "thickness_A": 17.0, "surface_cell": {"a": 6.99, "b": 6.99, "gamma": 120.0}}}, "values": {"surface_energy_J_per_m2": 0.39, "ionisation_energy_eV": 5.49, "electron_affinity_eV": 0.74, "ionisation_energy_hse06_eV": 6.1, "electron_affinity_hse06_eV": 0.41, "gap_at_face_eV": 4.61, "filled_surface_states_above_valence_top_eV": 0.14, "tensile_surface_stress_averaged_over_directions_N_per_m": -0.4, "outer_atoms_move_out_from_slab_middle_A": {"Ba": -0.42}}, "ground_state": {"method": "r²SCAN", "program": "dft", "energy_above_hull_meV_per_atom": 2, "magnetic_order": "none"}, "run_times": {"this_property": ["The learned potential PET-OMat, first guess at the structure, which DFT may not use (21 atoms): 7 s on 4 vCPUs (Intel Xeon).", "The learned potential PET-OMat, screening and relaxations of candidate slabs, 3 runs (at most 128 atoms): from 2.3 min (1 face) to 11 min (13 faces) on 16 vCPUs, summing to 17 min.", "r²SCAN relaxation in a fixed cell (42 atoms, 9 k-points, cell with vacuum, 6 steps): 30 s on 4 vCPUs (Intel Xeon Platinum 8488C).", "r²SCAN relaxation in a fixed cell, 4 runs (9 k-points, cell with vacuum): from 16 s (63 atoms, 2 steps) to 72 s (63 atoms, 7 steps) on 16 vCPUs (AMD EPYC), summing to 3.0 min.", "r²SCAN single point, 5 runs: from 7 s (21 atoms, 45 k-points) to 23 s (42 atoms, 9 k-points, cell with vacuum) on 4 vCPUs, summing to 77 s.", "r²SCAN single point, 5 runs (cell with vacuum): from 14 s (42 atoms, 9 k-points) to 30 s (105 atoms, 9 k-points) on 16 vCPUs (AMD EPYC), summing to 96 s.", "r²SCAN single point with band energies, 2 runs (9 k-points, cell with vacuum): 17 s (63 atoms, bands at 8 k-points) and 96 s (105 atoms, bands at 20 k-points) on 16 vCPUs (AMD EPYC).", "r²SCAN single point with band energies (21 atoms, 3×3×3 k-mesh, bands at 1 k-point): 8 s on 4 vCPUs (AMD EPYC).", "HSE06 single point with band energies (21 atoms, 3×3×3 k-mesh, bands at 2 k-points): 22 s on 16 vCPUs (AMD EPYC).", "HSE06 single point, 2 runs (4 k-points, cell with vacuum): 2.0 min (42 atoms) and 17 min (63 atoms) on 16 vCPUs (AMD EPYC).", "Together these used 12 vCPU-hours.", "These runs were for 3 cuts of its faces together."]}}